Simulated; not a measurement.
{"formula": "GeSe2", "space_group": "I-42d", "property": "a dopant's or impurity's charge states, levels and formation energy", "of": {"defect": "C on Se's site"}, "series": ["Guests on Se's site in GeSe2 (I-42d)", "C on Se's site in different crystals"], "results": {"r²SCAN+rVV10": {"method": {"name": "r²SCAN+rVV10 supercell at one k-point, searched from several starting structures in PBEsol, corrected for its size, and set against HSE06's band edges, with the energies of the states that are stable or nearly so from a larger supercell of 96 atoms", "program": "VASP 6.6.1 for the supercells and the alignment of the band edges, and our DFT code for the host's permittivities, gap in HSE06 and competing phases, with our own scripts for the search, the relaxations and the size correction", "known_error": "As it's run here, against 16 measured levels of s and p elements on a site (12 in Si or Ge), this method was 0.09 eV off on average, or 7% of the gap (34% at worst), where guessing mid-gap is 31% off. That passed our mark. It gave no value for 2 more. The tests of the method as it's run here weren't blind: the calculation, and our rules for which values count, were refined after results on those cases had been seen, though nothing was fitted to them. Formation energies were checked only for 8 interstitial 3d metals in Si, and were 0.43 eV (16%) from measured ones on average, and mostly too low.", "formation_energies": "They are VASP's, all shifted by under 0.01 eV, which is our DFT code's difference from it on single points at a charge of −1, each with its own elements. That is because VASP's PAW files here are lighter."}, "values": {"host_band_gap_in_HSE06_eV": 2.38, "stable_charges": [2, 1, -1, -2], "further_charges_may_be_stable": true, "transition_levels": [{"charges": "+2/+1", "above_valence_band_eV": 0.14, "below_conduction_band_eV": 2.23}, {"charges": "+1/-1", "above_valence_band_eV": 0.76, "below_conduction_band_eV": 1.62}, {"charges": "-1/-2", "above_valence_band_eV": 1.48, "below_conduction_band_eV": 0.89}], "formation_energy_with_fermi_level_at_valence_band_top_eV": {"+2": 3.35, "+1": 3.5, "0": 4.25, "-1": 5.0, "-2": 6.49}, "formation_energy_with_fermi_level_in_mid_gap_eV": 3.82, "growth_for_these_energies": {"favours_the_defect": "most", "chemical_potentials_from_elements_at_0_K_eV": {"C": 0.0, "Se": -0.42}, "in_equilibrium_with": ["elemental C", "solid GeSe from Alexandria"]}, "unpaired_electrons": {"+2": 0, "+1": 1, "-1": 1, "-2": 0}, "capture_of_a_carrier": {"charge_before": -2, "captures": "hole", "zero_phonon_line_eV": 1.48, "relaxation_energy_eV": 0.31, "mean_phonon_energy_meV": 30, "huang_rhys_factor": 10.2, "classical_barrier_to_nonradiative_capture_eV": 1.11, "emission_peak_if_radiative_eV": 1.17, "emission_width_at_300_K_eV": 0.31}}, "bader_charges": {"method": "Bader's partition of r²SCAN+rVV10's density in our DFT code, on VASP's structures and spins, in units of e. They are usually much smaller than formal charges.", "by_the_cell's_charge": {"+2": {"guest": -0.9, "atom_that_it_replaces": -0.5, "nearest_neighbours": [{"element": "Ge", "count": 2, "mean_charge": 1.13, "in_the_perfect_crystal": 1.01}, {"element": "Se", "count": 1, "mean_charge": 0.32, "in_the_perfect_crystal": -0.5}]}, "+1": {"guest": -0.96, "atom_that_it_replaces": -0.5, "nearest_neighbours": [{"element": "Ge", "count": 2, "mean_charge": 1.15, "in_the_perfect_crystal": 1.01}, {"element": "Se", "count": 1, "mean_charge": 0.09, "in_the_perfect_crystal": -0.5}]}, "−1": {"guest": -1.02, "atom_that_it_replaces": -0.5, "nearest_neighbours": [{"element": "Ge", "count": 2, "mean_charge": 1.15, "in_the_perfect_crystal": 1.01}, {"element": "Se", "count": 1, "mean_charge": 0.09, "in_the_perfect_crystal": -0.5}]}, "−2": {"guest": -1.12, "atom_that_it_replaces": -0.5, "nearest_neighbours": [{"element": "Ge", "count": 2, "mean_charge": 1.15, "in_the_perfect_crystal": 1.01}, {"element": "Se", "count": 1, "mean_charge": 0.01, "in_the_perfect_crystal": -0.5}]}}}, "second_code": {"method": "Our DFT code repeated the stable states in r²SCAN+rVV10 as single points on VASP's structures and spins, with its own PAW files and its own energies of the elements. It then searched each for a lower electronic state, with the spin free and the atoms held. The structures, the band edges, any change in a larger supercell and any hydrogen-like estimate are taken from the first calculation, so those aren't checked.", "levels_above_valence_band": {"(+2/+1)": {"VASP_eV": 0.14, "dft_eV": 0.14, "difference_as_percent_of_the_gap": -0.2}, "(+1/−1)": {"VASP_eV": 0.76, "dft_eV": 0.75, "difference_as_percent_of_the_gap": -0.1}, "(−1/−2)": {"VASP_eV": 1.48, "dft_eV": 1.47, "difference_as_percent_of_the_gap": -0.4}}, "formation_energy_from_the_elements_in_mid_gap": {"VASP_eV": 4.24, "dft_eV": 4.24, "difference_as_percent": 0.0}, "search_by_charge": {"+2": "It found no state more than 0.05 eV lower.", "+1": "It found no state more than 0.05 eV lower.", "−1": "It found no state more than 0.05 eV lower.", "−2": "It found no state more than 0.05 eV lower."}}, "g0w0": {"method": "Our DFT code ran G₀W₀ from r²SCAN, without spin–orbit coupling, on the host's own cell, with a k-mesh of 4×4×4, and on the defect's closed shells, with the supercell's 48 sites and one k-point. A closed shell's quasiparticle gives the level with the atoms held, and our own code corrects that for the cell's size, taking its charge as a point. VASP's energy of the relaxation that follows is added where an electron leaves, and subtracted where one arrives. A level that takes several electrons at once is the mean of its steps. These levels weren't converged in the cell's size or checked against measurements, and a d or f level can depend strongly on the functional from which G₀W₀ starts.", "host's_gap_eV": 2.7, "levels": {"(+2/+1)": {"r²SCAN+rVV10's_level_as_percent_of_HSE06's_gap": 6, "G₀W₀'s_level_above_its_valence_band_eV": 0.28, "as_percent_of_its_gap": 10, "steps": [{"from_charge": 2, "to_charge": 1, "G₀W₀'s_level_with_the_atoms_held_eV": 0.6, "r²SCAN+rVV10's_relaxation_energy_eV": 0.29, "change_in_a_larger_supercell_eV": -0.03}]}, "(+1/−1)": {"r²SCAN+rVV10's_level_as_percent_of_HSE06's_gap": 32, "G₀W₀'s_level_above_its_valence_band_eV": 0.92, "as_percent_of_its_gap": 34, "steps": [{"from_charge": 0, "to_charge": 1, "G₀W₀'s_level_with_the_atoms_held_eV": 0.28, "r²SCAN+rVV10's_relaxation_energy_eV": 0.68, "change_in_a_larger_supercell_eV": -0.08}, {"from_charge": 0, "to_charge": -1, "G₀W₀'s_level_with_the_atoms_held_eV": 1.71, "r²SCAN+rVV10's_relaxation_energy_eV": 0.83, "change_in_a_larger_supercell_eV": 0.08}]}, "(−1/−2)": {"r²SCAN+rVV10's_level_as_percent_of_HSE06's_gap": 62, "G₀W₀'s_level_above_its_valence_band_eV": 1.69, "as_percent_of_its_gap": 62, "steps": [{"from_charge": -2, "to_charge": -1, "G₀W₀'s_level_with_the_atoms_held_eV": 1.26, "r²SCAN+rVV10's_relaxation_energy_eV": 0.31, "change_in_a_larger_supercell_eV": 0.11}]}}}}, "HSE06": {"method": {"name": "HSE06 supercell at one k-point, with the atoms relaxed from where r²SCAN+rVV10 left them after a search in PBEsol, and corrected for its size, with r²SCAN+rVV10's changes of energy in a larger supercell of 96 atoms", "program": "Our DFT code, after the semilocal runs in VASP 6.6.1, with our own scripts for the search, the relaxations and the size correction", "known_error": "As it's run here, against 18 measured levels of s and p elements on a site (13 in Si or Ge), this method was 0.08 eV off on average, or 9% of the gap (36% at worst), and mostly too high, where guessing mid-gap is 32% off. That passed our mark. The tests of the method as it's run here weren't blind: the calculation, and our rules for which values count, were refined after results on those cases had been seen, though nothing was fitted to them."}, "values": {"host_band_gap_eV": 2.45, "stable_charges": [2, 1, -1, -2], "further_charges_may_be_stable": true, "transition_levels": [{"charges": "+2/+1", "above_valence_band_eV": 0.09, "below_conduction_band_eV": 2.36}, {"charges": "+1/-1", "above_valence_band_eV": 0.85, "below_conduction_band_eV": 1.59}, {"charges": "-1/-2", "above_valence_band_eV": 1.6, "below_conduction_band_eV": 0.85}]}}, "DD-RSH-CAM": {"method": {"name": "DD-RSH-CAM supercell at one k-point, with the atoms relaxed from where r²SCAN+rVV10 left them after a search in PBEsol, and corrected for its size, with r²SCAN+rVV10's changes of energy in a larger supercell of 96 atoms", "program": "Our DFT code, after the semilocal runs in VASP 6.6.1, with our own scripts for the search, the relaxations and the size correction", "known_error": "As it's run here, against 16 measured levels of s and p elements on a site (13 in Si or Ge), this method was 0.10 eV off on average, or 10% of the gap (42% at worst), and mostly too high, where guessing mid-gap is 31% off. That passed our mark. It gave no value for 2 more. The tests of the method as it's run here weren't blind: the calculation, and our rules for which values count, were refined after results on those cases had been seen, though nothing was fitted to them."}, "values": {"host_band_gap_eV": 2.85, "stable_charges": [2, 1, -1, -2], "further_charges_may_be_stable": true, "transition_levels": [{"charges": "+2/+1", "above_valence_band_eV": 0.24, "below_conduction_band_eV": 2.61}, {"charges": "+1/-1", "above_valence_band_eV": 1.07, "below_conduction_band_eV": 1.78}, {"charges": "-1/-2", "above_valence_band_eV": 1.87, "below_conduction_band_eV": 0.98}]}}}, "agreement": "The functionals r²SCAN+rVV10, HSE06 and DD-RSH-CAM agree that this defect can turn positive (a donor level) or negative (an acceptor level), and that it is stable at a charge of +2, +1, −1 and −2. A level counts here however deep it is, and needn't dope the crystal. Further charges may be stable in each. Of the levels that can be compared, (+1/−1) differs most: r²SCAN+rVV10, HSE06 and DD-RSH-CAM put it 32%, 35% and 38% of the way up their gaps, and differ by 6% of the gap. These results aren't independent: the hybrids start from r²SCAN+rVV10's structures and spins, or from each other's, and try no other charge, and r²SCAN+rVV10 takes HSE06's band edges.", "formation_energy_from_the_elements_in_mid_gap": {"about": "The guest comes from its element at 0 K, and any atom that it replaces returns to its own, so no compound limits their chemical potentials. The Fermi level is in the middle of HSE06's gap, and each method has its own lowest charge there. The elements have r²SCAN's structures and magnetic orders in each method, but for weak moments and moves worth under 0.05 eV, and any change that r²SCAN found in a larger supercell is added in each. Unless it's noted otherwise, the r²SCAN and rev-vdW-DF2 values are VASP's, shifted by our DFT code's difference from it on single points in r²SCAN. The HSE06 value comes from the same code and supercells as its levels, with no dispersion forces. The rev-vdW-DF2 value comes from single points in VASP on r²SCAN's structures and spins, at each charge within 0.5 eV of the lowest in r²SCAN. HSE06's and rev-vdW-DF2's formation energies haven't been checked against measurements.", "r²SCAN+rVV10": {"program": "VASP, shifted towards our DFT code", "charge": -1, "energy_eV": 4.24}, "HSE06": {"program": "our DFT code", "charge": -1, "energy_eV": 4.26, "by_charge_with_fermi_level_at_valence_band_top_eV": {"+2": 3.69, "+1": 3.77, "−1": 5.48, "−2": 7.08}}, "rev-vdW-DF2": {"program": "VASP, shifted towards our DFT code", "charge": -1, "energy_eV": 3.91}, "agreement": {"on_the_sign": "they agree", "spread_eV": 0.35, "spread_as_percent_of_the_mean_size": 8}}, "explaining_quantities": {"about": "These are for the first supercell, and the charges that came out stable, except those whose energy is only an estimate. Each functional relaxes from the last one's structure, and stops once it's predicted to gain under 8 meV more (16 in r²SCAN, after its first step), so distances may be a few hundredths of an Å off its own minimum, or still the last one's. One k-point can split bonds that should be equal, by as much as 6% for a soft centre in a narrow gap, and so a splitting of that size doesn't show a real distortion. A guest's move off its site may be false too. Orbitals are Kohn–Sham ones at the supercell's one k-point, which misses the band edges, and count from that functional's own valence-band top with no correction for the cell's charge, so they aren't transition levels. The nearest atoms needn't all be bonded.", "host_band_edges_on_r²SCAN+rVV10's_structure_with_the_mean_potentials_aligned": {"r²SCAN+rVV10": {"valence_band_top_eV": 0.0, "conduction_band_bottom_eV": 1.8}, "HSE06": {"valence_band_top_eV": -0.28, "conduction_band_bottom_eV": 2.09}}, "host_static_permittivity_in_r²SCAN_principal_values": [9.4, 9.4, 10.5], "r²SCAN+rVV10": {"moments_and_shares": "within VASP's atomic spheres", "nearest_atoms_of_the_replaced_atom_Å": {"Ge": [2.37, 2.37]}, "by_charge": {"+2": {"nearest_atoms_Å": {"Se": [1.79], "Ge": [2.01, 2.04]}, "guest_off_its_site_Å": 1.16, "largest_move_of_a_host_atom_Å": 1.47, "the_cell's_moment_μB": 0, "highest_filled_orbital": {"eV": -0.09, "percent_on_the_guest": 1}, "lowest_empty_orbital": {"eV": 0.51, "percent_on_the_guest": 28}}, "+1": {"nearest_atoms_Å": {"Se": [1.87], "Ge": [1.96, 1.99]}, "guest_off_its_site_Å": 1.08, "largest_move_of_a_host_atom_Å": 1.45, "the_cell's_moment_μB": 1, "moment_on_the_guest_μB": 0.33, "highest_filled_orbital": {"eV": 0.18, "percent_on_the_guest": 19}, "lowest_empty_orbital": {"eV": 1.22, "percent_on_the_guest": 20}}, "-1": {"nearest_atoms_Å": {"Se": [1.85], "Ge": [1.96, 1.97]}, "guest_off_its_site_Å": 1.04, "largest_move_of_a_host_atom_Å": 1.54, "the_cell's_moment_μB": 1, "moment_on_the_guest_μB": 0.3, "highest_filled_orbital": {"eV": 0.16, "percent_on_the_guest": 6}, "lowest_empty_orbital": {"eV": 0.94, "percent_on_the_guest": 20}}, "-2": {"nearest_atoms_Å": {"Se": [1.87], "Ge": [1.92, 1.94]}, "guest_off_its_site_Å": 0.86, "largest_move_of_a_host_atom_Å": 1.63, "the_cell's_moment_μB": 0, "highest_filled_orbital": {"eV": 0.47, "percent_on_the_guest": 18}, "lowest_empty_orbital": {"eV": 1.8, "percent_on_the_guest": 5}}}}, "HSE06": {"moments_and_shares": "Hirshfeld's and Voronoi's, in our DFT code", "nearest_atoms_of_the_replaced_atom_Å": {"Ge": [2.36, 2.36]}, "by_charge": {"+2": {"nearest_atoms_Å": {"Se": [1.78], "Ge": [2.01, 2.04]}, "guest_off_its_site_Å": 1.2, "largest_move_of_a_host_atom_Å": 1.48, "the_cell's_moment_μB": 0, "highest_filled_orbital": {"eV": -0.13, "percent_on_the_guest": 1}, "lowest_empty_orbital": {"eV": 1.06, "percent_on_the_guest": 35}}, "+1": {"nearest_atoms_Å": {"Se": [1.87], "Ge": [1.94, 1.97]}, "guest_off_its_site_Å": 1.07, "largest_move_of_a_host_atom_Å": 1.47, "the_cell's_moment_μB": 1, "moment_on_the_guest_μB": 0.49, "highest_filled_orbital": {"eV": 0.15, "percent_on_the_guest": 23}, "lowest_empty_orbital": {"eV": 1.8, "percent_on_the_guest": 33}}, "-1": {"nearest_atoms_Å": {"Se": [1.86], "Ge": [1.94, 1.96]}, "guest_off_its_site_Å": 1.11, "largest_move_of_a_host_atom_Å": 1.44, "the_cell's_moment_μB": 1, "moment_on_the_guest_μB": 0.49, "highest_filled_orbital": {"eV": 0.17, "percent_on_the_guest": 2}, "lowest_empty_orbital": {"eV": 1.6, "percent_on_the_guest": 34}}, "-2": {"nearest_atoms_Å": {"Se": [1.87], "Ge": [1.9, 1.92]}, "guest_off_its_site_Å": 0.86, "largest_move_of_a_host_atom_Å": 1.61, "the_cell's_moment_μB": 0, "highest_filled_orbital": {"eV": 0.55, "percent_on_the_guest": 26}, "lowest_empty_orbital": {"eV": 2.45, "percent_on_the_guest": 5}}}}, "DD-RSH-CAM": {"moments_and_shares": "Hirshfeld's and Voronoi's, in our DFT code", "nearest_atoms_of_the_replaced_atom_Å": {"Ge": [2.36, 2.36]}, "by_charge": {"+2": {"nearest_atoms_Å": {"Se": [1.77], "Ge": [2.01, 2.04]}, "guest_off_its_site_Å": 1.22, "largest_move_of_a_host_atom_Å": 1.48, "the_cell's_moment_μB": 0, "highest_filled_orbital": {"eV": -0.12, "percent_on_the_guest": 1}, "lowest_empty_orbital": {"eV": 1.44, "percent_on_the_guest": 35}}, "+1": {"nearest_atoms_Å": {"Se": [1.87], "Ge": [1.94, 1.97]}, "guest_off_its_site_Å": 1.08, "largest_move_of_a_host_atom_Å": 1.48, "the_cell's_moment_μB": 1, "moment_on_the_guest_μB": 0.53, "highest_filled_orbital": {"eV": 0.14, "percent_on_the_guest": 20}, "lowest_empty_orbital": {"eV": 2.25, "percent_on_the_guest": 33}}, "-1": {"nearest_atoms_Å": {"Se": [1.87], "Ge": [1.94, 1.96]}, "guest_off_its_site_Å": 1.12, "largest_move_of_a_host_atom_Å": 1.43, "the_cell's_moment_μB": 1, "moment_on_the_guest_μB": 0.53, "highest_filled_orbital": {"eV": 0.24, "percent_on_the_guest": 2}, "lowest_empty_orbital": {"eV": 2.05, "percent_on_the_guest": 34}}, "-2": {"nearest_atoms_Å": {"Se": [1.87], "Ge": [1.9, 1.92]}, "guest_off_its_site_Å": 0.86, "largest_move_of_a_host_atom_Å": 1.59, "the_cell's_moment_μB": 0, "highest_filled_orbital": {"eV": 0.6, "percent_on_the_guest": 27}, "lowest_empty_orbital": {"eV": 2.87, "percent_on_the_guest": 5}}}}}, "structure": {"host": {"relaxed_in": "r²SCAN+rVV10", "relaxed_by": "our DFT code", "cell": {"a": 5.793, "c": 9.642}, "sites": [["Ge", "4a", 0, 0, 0], ["Se", "8d", 0.2477, 0.25, 0.125]], "starting_structure": "a calculated one from the Materials Project"}, "defect_in_r²SCAN+rVV10": {"supercell_vectors_Å": [[-11.586, 0.0, 0.0], [0.0, -11.586, 0.0], [-5.793, -5.793, 9.642]], "the_16_nearest_atoms_from_the_guest_by_charge_Å": {"+2": [["Se", 0.69, -1.19, 1.14], ["Ge", -0.74, -0.8, -1.69], ["Ge", -0.51, 1.81, 0.79], ["Se", -2.09, 0.61, 2.12], ["Se", -2.31, -2.36, -0.84], ["Ge", -0.67, -3.42, 0.45], ["Se", 0.8, -2.18, -2.83], ["Se", -2.27, 0.62, -2.98], ["Se", -1.88, 3.31, -0.43], ["Se", 0.96, 3.28, 1.88], ["Se", 3.87, 0.59, 2.09], ["Ge", 2.32, 1.93, 3.26], ["Se", 3.63, 0.64, -2.51], ["Se", 3.78, -2.43, -0.16], ["Se", 1.0, 3.53, -2.7], ["Se", 0.85, 0.53, 4.49]], "+1": [["Se", 0.65, -1.3, 1.17], ["Ge", -0.7, -0.81, -1.64], ["Ge", -0.62, 1.68, 0.87], ["Se", -2.12, 0.51, 2.28], ["Se", -2.32, -2.37, -0.86], ["Ge", -0.71, -3.34, 0.56], ["Se", 0.77, -2.23, -2.82], ["Se", -2.27, 0.57, -2.98], ["Se", -1.95, 3.29, -0.29], ["Se", 0.84, 3.21, 1.94], ["Se", 3.81, 0.53, 2.11], ["Se", 3.62, 0.58, -2.45], ["Ge", 2.26, 1.89, 3.29], ["Se", 0.94, 3.48, -2.58], ["Se", 3.82, -2.46, -0.08], ["Ge", 2.36, -0.82, -3.86]], "-1": [["Se", 0.76, 1.25, -1.13], ["Ge", -0.81, 0.85, 1.56], ["Ge", -0.62, -1.65, -0.89], ["Se", -2.14, -0.46, -2.29], ["Se", -2.24, 2.51, 0.68], ["Ge", -0.57, 3.4, -0.72], ["Se", 0.78, 2.25, 2.71], ["Se", -2.08, -0.61, 2.88], ["Se", 0.88, -3.12, -1.98], ["Se", -1.98, -3.29, 0.2], ["Se", 0.87, -3.43, 2.56], ["Se", 3.85, -0.43, -2.2], ["Ge", 2.32, -1.84, -3.36], ["Se", 3.68, -0.54, 2.53], ["Se", 3.85, 2.45, 0.27], ["Ge", 2.32, 0.88, 3.85]], "-2": [["Se", 0.75, 1.3, -1.12], ["Ge", -0.86, 0.88, 1.47], ["Ge", -0.77, -1.51, -0.95], ["Se", -2.26, -0.35, -2.43], ["Se", -2.33, 2.57, 0.65], ["Ge", -0.75, 3.36, -0.95], ["Se", 0.69, 2.33, 2.62], ["Se", -2.18, -0.55, 2.82], ["Se", 0.73, -3.01, -2.06], ["Se", -2.12, -3.22, 0.09], ["Se", 0.72, -3.38, 2.39], ["Se", 3.73, -0.34, -2.3], ["Se", 3.61, -0.47, 2.5], ["Ge", 2.18, -1.75, -3.43], ["Ge", 2.2, 0.95, 3.78], ["Se", 3.74, 2.53, 0.25]]}}}, "notes": {"on all the methods": ["Charges from +2 to −2 were calculated, in a supercell of 48 atoms whose images lie 11.6 Å apart. There, at one mean-value k-point, away from Γ, VASP relaxed 110 defect structures with PBEsol, and then, with r²SCAN+rVV10, the best at each charge that the defect held. A relaxation stops, often at its first step in the second functional, once it is predicted to gain under 4 meV more in the first or 8 meV in the second (16 after its first step), and that gain is counted. One that runs out of steps may have up to 50 meV left. The size correction (after Kumagai and Oba) uses a static permittivity of 9.4 to 10.5 by axis. Of the structures in PBEsol, 60 began from random distortions, at charges of +2, +1, 0, −1 and −2, and six of these came to no usable end. Where PBEsol left other forms near the best there, the lowest few were relaxed in r²SCAN+rVV10 too. Last, three in PBEsol began from the best structure of a nearby charge. That stage, with its finds carried to nearby charges, lowered the first supercell's own state by 0.13 eV at 0 and 0.20 eV at −1. Since the first supercell's size can decide between close structures, seven more of them, at charges of +2, +1 and 0, were relaxed in r²SCAN+rVV10 in a larger one too. No clearly lower state came of that.", "Only the nearest neighbours are listed, so longer bonds may be left out.", "Every value leaves out spin–orbit coupling, which in r²SCAN+rVV10 narrows the host's gap by 0.06 eV (4%).", "The host was relaxed with its symmetry kept. On a coarser k-mesh that both codes took, VASP's gap with the supercell's PAW files differs from our DFT code's in HSE06 by +0.000 eV (+0.0%), and in DD-RSH-CAM by −0.019 eV (−0.7%).", "DD-RSH-CAM's share of exact exchange comes from the electronic permittivity in r²SCAN, and wasn't made self-consistent. Fitted to the screening in the random-phase approximation on r²SCAN's bands, its inverse range is 1.19 Å⁻¹.", "The search can still miss a lower structure. In 91 settled defects of a random sample, twelve further random starting structures at each charge that they held lowered the least energy at some Fermi level by over 0.1 eV in 11, in r²SCAN's first supercell. The median of those falls was 0.4 eV (17% of the gap), and the largest 1.9 eV. Counting unstable charges too, 27 of 424 states fell by over 0.1 eV. This record's values include no such further random structures.", "At a charge of 0 and −1, the stage with random starts replaced the search's earlier state, for a gain of under 0.5 eV. That earlier state may not have gone on to any larger supercell or hybrid, where it could be the lower. ", "To scale any error here, 0.1 eV is 4.2% of this crystal's gap in HSE06. The tests and other runs of ours that the methods' notes cite mostly used earlier builds of the programs."], "on r²SCAN+rVV10": ["Aligned by the mean electrostatic potential, HSE06's valence-band top lies 0.28 eV below r²SCAN+rVV10's, and its conduction-band bottom 0.29 eV above r²SCAN+rVV10's, whose gap is 1.80 eV with the supercell's settings. Unless it is said below, a deep level stays put while those edges move, so its depth changes by that edge's shift.", "With r²SCAN+rVV10, VASP also relaxed the states that are stable or nearly so in a larger supercell, of 96 atoms whose images lie 15.1 Å apart, and corrected them likewise. That changed their energies by +0.01 eV at +2, −0.01 eV at +1, −0.09 eV at 0, −0.01 eV at −1, −0.05 eV at −1 with the hole trapped and +0.10 eV at −2. The results include those changes, while the structures and the relaxation that follows a capture are the first cell's. Any other charge takes the change of the nearest one that was repeated without a trapped carrier. Counting from the valence-band top, the first cell alone gave (+2/+1) at 0.17 eV; (+1/−1) at 0.75 eV; (−1/−2) at 1.37 eV. A still larger cell might move (−1/−2) by up to as much again, either way.", "The level (+1/−1) takes more than one electron at once, but there the charge 0 lies 0.00 eV higher, so near that a negative U isn't shown.", "At a charge of −2, it has 1 Se at 1.87 Å and 2 Ge at 1.93 Å, where Se had 2 Ge at 2.37 Å, and lies 0.9 Å off the site, and one Se atom has moved 1.6 Å towards the defect's site. At a charge of −1, with one unpaired electron and 51% of the atoms' spin on one C, it has 1 Se at 1.85 Å and 2 Ge at 1.96 Å, where Se had 2 Ge at 2.37 Å, and lies 1.0 Å off the site, and one Se atom has moved 1.5 Å towards the defect's site. At a charge of +1, with one unpaired electron and 56% of the atoms' spin on one C, it has 1 Se at 1.87 Å and 2 Ge at 1.96 to 1.99 Å, where Se had 2 Ge at 2.37 Å, and lies 1.1 Å off the site, and one Se atom has moved 1.5 Å towards the defect's site. At a charge of +2, it has 1 Se at 1.79 Å and 2 Ge at 2.01 to 2.04 Å, where Se had 2 Ge at 2.37 Å, and lies 1.2 Å off the site, and one Se atom has moved 1.5 Å towards the defect's site.", "At a charge of 0 it or the atoms near it can rearrange, but the best such structure that was found misses being stable by 0.00 eV where it comes nearest: it has 1 Se at 1.83 Å and 2 Ge at 1.98 to 2.03 Å, where Se had 2 Ge at 2.37 Å, and lies 0.6 Å off the site, and one Se atom has moved 1.9 Å towards the defect's site.", "At a charge of −2 the defect can capture a hole from the valence-band top, which frees 1.48 eV. The atoms then move, by 4.5 amu^½ Å in mass-weighted distance, and give 0.31 eV to phonons, so the emission peaks at 1.17 eV. Of that relaxation, 0.07 eV is the correction for the cell's size, mostly for the ions' polarisation beyond it. The motion and its forces are only those within the cell. By the forces that set off that motion, the phonons' mean energy is 30 meV, and so the Huang–Rhys factor is 10. That makes the band 0.23 eV wide at half its height in the cold, and 0.31 eV at 300 K. The two states' parabolas cross 1.1 eV up, which is the classical barrier to capture without light. Any error in HSE06's gap passes into these energies. Stiff modes rule the phonons' mean energy, so the Huang–Rhys factor is a lower bound. In our tests of an earlier version of this method in GaN, emission peaks were 0.15 to 0.9 eV too low, or 4 to 26% of its gap.", "At a charge of +2 and +1 even the tetrahedra far from the defect turn, though they keep their bonds, so the energy there depends more than usual on the cell's size. That near the valence-band top, and at so high a charge, (+2/+1) may not lie in the gap at all, given the error of the correction for the cell's size. The search stops at a charge of −2, though the defect may have room for more electrons. So a level may be missing, and the formation energy too high where the Fermi level is high. Runs beyond it were made, but some didn't settle or moved atoms too far out for this cell.", "The level (+2/+1) lies inside r²SCAN's own valence band, and would leave the gap if it moved with that edge to HSE06's.", "The chemical potentials rest on energies at 0 K in r²SCAN+rVV10, by our DFT code, of the elements, the host and any competing phases, each relaxed within its symmetry and searched for lower magnetic states in small cells. Those phases were picked from lists of known and predicted crystals by earlier calculations and learned potentials' estimates, so one may have been missed. Unmeasured cells that seem to be only the host with a little of the guest weren't counted."], "on HSE06": ["Our DFT code then relaxed the perfect cell and seven of the defect's structures in HSE06, on the same lattice but without dispersion forces. The perfect cell's atoms moved by up to 0.03 Å, which gained 0.05 eV, and the defect's structures were given the same moves beforehand. The valence-band top and the gap of 2.44 eV are HSE06's by our DFT code for the crystal's own cell, whose atoms were relaxed likewise, but on a k-mesh and with its symmetry kept. That widened the gap by 0.07 eV.", "At each structure's end our DFT code searched for a lower electronic state, with the net spin free. The atoms were held in that search, so it can miss a state that is lower only once they have moved. For the states that count it found none more than 0.03 eV lower.", "With r²SCAN+rVV10, VASP also relaxed the states that are stable or nearly so in a larger supercell, of 96 atoms whose images lie 15.1 Å apart, and corrected them likewise. That changed their energies by +0.01 eV at +2, −0.01 eV at +1, −0.09 eV at 0, −0.01 eV at −1 and +0.10 eV at −2. HSE06 wasn't run in that cell, and its energies at those charges are given the same changes. A still larger cell might move a level by up to as much again, either way. Any other charge takes the change of the nearest one that was repeated without a trapped carrier. Where its own hole is spread and not trapped, that state takes the change of the one without it.", "As the Fermi level rises through the gap, the defect's charge goes from +2 to +1, then −1, then −2. (+2/+1) lies 0.09 eV above the valence-band top and 2.36 eV below the conduction-band bottom. (+1/−1) lies 0.85 eV above the valence-band top and 1.59 eV below the conduction-band bottom. It takes more than one electron at once (negative U), and there the charge 0 lies 0.20 eV higher. (−1/−2) lies 1.60 eV above the valence-band top and 0.85 eV below the conduction-band bottom.", "Counting from the valence-band top, the study from r²SCAN+rVV10's energies, in HSE06's gap of 2.38 eV on r²SCAN's structure, has (+2/+1) at 0.14 eV; (+1/−1) at 0.75 eV; (−1/−2) at 1.48 eV.", "At a charge of −2, it has 1 Se at 1.87 Å and 2 Ge at 1.91 Å, where Se had 2 Ge at 2.35 Å, and lies 0.9 Å off the site, and one Se atom has moved 1.6 Å towards the defect's site. At a charge of −1, with one unpaired electron and 48% of the atoms' spin on one C, it has 1 Se at 1.86 Å and 2 Ge at 1.95 Å, where Se had 2 Ge at 2.35 Å, and lies 1.1 Å off the site, and one Se atom has moved 1.4 Å towards the defect's site. At a charge of +1, with one unpaired electron and 49% of the atoms' spin on one C, it has 1 Se at 1.87 Å and 2 Ge at 1.94 to 1.97 Å, where Se had 2 Ge at 2.35 Å, and lies 1.1 Å off the site, and one Se atom has moved 1.5 Å towards the defect's site. At a charge of +2, it has 1 Se at 1.78 Å and 2 Ge at 2.01 to 2.04 Å, where Se had 2 Ge at 2.35 Å, and lies 1.2 Å off the site, and one Se atom has moved 1.5 Å towards the defect's site.", "At a charge of 0 it can rearrange, but the best such structure that was found misses being stable by 0.20 eV where it comes nearest: it has 1 Se at 1.82 Å and 2 Ge at 1.97 to 2.02 Å, where Se had 2 Ge at 2.35 Å, and lies 0.6 Å off the site, and one Se atom has moved 1.9 Å towards the defect's site.", "The defect's own relaxation in HSE06 gained 0.07 eV at +2, 0.07 eV at +1, 0.04 eV at 0, 0.06 eV at −1 and 0.05 eV at −2.", "The following capture's numbers are only for information, and aren't settled, since one of its two states isn't counted as stable. At a charge of +1 the defect can capture an electron from the conduction-band bottom, which frees 1.39 eV. The atoms then rearrange, by 28.7 amu^½ Å in mass-weighted distance, and give 0.40 eV to phonons, so the emission peaks at 0.99 eV. Of that relaxation, 0.07 eV is the correction for the cell's size, mostly for the ions' polarisation beyond it. The motion and its forces are only those within the cell. An atom moves by 1.5 Å or more, even to the nearest copy of the final structure. By the forces that set off that motion, the phonons' mean energy is 34 meV, and so the Huang–Rhys factor is 12. That makes the band 0.27 eV wide at half its height in the cold, and 0.36 eV at 300 K. The two states' parabolas cross 0.62 eV up, which is the classical barrier to capture without light. Any error in HSE06's gap passes into these energies. This capture is at the level (+1/0), 1.06 eV above the valence-band top and 1.39 eV below the conduction-band bottom. That isn't among the levels above, since the state at a charge of 0 misses being stable by 0.20 eV where it comes nearest. In that state, it has 1 Se at 1.82 Å and 2 Ge at 1.97 to 2.02 Å, where Se had 2 Ge at 2.35 Å, and lies 0.6 Å off the site, and one Se atom has moved 1.9 Å towards the defect's site.", "At a charge of +2 and +1 even the tetrahedra far from the defect turn, though they keep their bonds, so the energy there depends more than usual on the cell's size. That near the valence-band top, and at so high a charge, (+2/+1) may not lie in the gap at all, given the error of the correction for the cell's size. The search stops at a charge of −2, though the defect may have room for more electrons. So a level may be missing where the Fermi level is high. Runs beyond it were made, but some didn't settle or moved atoms too far out for this cell.", "HSE06 often makes so wide a gap too narrow, by a few tenths of an eV or, in the widest, by over 2 eV, so levels may lie further from one edge or both than is given, and one just inside the true gap may be missed."], "on DD-RSH-CAM": ["Our DFT code then relaxed the perfect cell and seven of the defect's structures in DD-RSH-CAM, on the same lattice but without dispersion forces. The perfect cell's atoms moved by up to 0.02 Å, which gained 0.07 eV, and the defect's structures were given the same moves beforehand. The valence-band top and the gap of 2.85 eV are DD-RSH-CAM's by our DFT code for the crystal's own cell, whose atoms were relaxed likewise, but on a k-mesh and with its symmetry kept. That widened the gap by 0.09 eV. DD-RSH-CAM's share of exact exchange falls from 100% at short range to 14% at long range, which is the inverse of the crystal's electronic permittivity, and is half way between at 0.4 Å.", "At each structure's end our DFT code searched for a lower electronic state, with the net spin free. The atoms were held in that search, so it can miss a state that is lower only once they have moved. For the states that count it found none more than 0.03 eV lower.", "With r²SCAN+rVV10, VASP also relaxed the states that are stable or nearly so in a larger supercell, of 96 atoms whose images lie 15.1 Å apart, and corrected them likewise. That changed their energies by +0.01 eV at +2, −0.01 eV at +1, −0.09 eV at 0, −0.01 eV at −1 and +0.10 eV at −2. DD-RSH-CAM wasn't run in that cell, and its energies at those charges are given the same changes. A still larger cell might move a level by up to as much again, either way. Any other charge takes the change of the nearest one that was repeated without a trapped carrier. Where its own hole is spread and not trapped, that state takes the change of the one without it.", "As the Fermi level rises through the gap, the defect's charge goes from +2 to +1, then −1, then −2. (+2/+1) lies 0.24 eV above the valence-band top and 2.61 eV below the conduction-band bottom. (+1/−1) lies 1.07 eV above the valence-band top and 1.78 eV below the conduction-band bottom. It takes more than one electron at once (negative U), and there the charge 0 lies 0.27 eV higher. (−1/−2) lies 1.87 eV above the valence-band top and 0.98 eV below the conduction-band bottom.", "Counting from the valence-band top, the study from r²SCAN+rVV10's energies, in HSE06's gap of 2.4 eV, has (+2/+1) at 0.14 eV; (+1/−1) at 0.75 eV; (−1/−2) at 1.48 eV. That puts (+2/+1) 2.23 eV, (+1/−1) 1.62 eV and (−1/−2) 0.89 eV below HSE06's conduction-band bottom.", "At a charge of −2, it has 1 Se at 1.87 Å and 2 Ge at 1.91 Å, where Se had 2 Ge at 2.36 Å, and lies 0.9 Å off the site, and one Se atom has moved 1.6 Å towards the defect's site. At a charge of −1, with one unpaired electron and 52% of the atoms' spin on one C, it has 1 Se at 1.87 Å and 2 Ge at 1.95 Å, where Se had 2 Ge at 2.36 Å, and lies 1.1 Å off the site, and one Se atom has moved 1.4 Å towards the defect's site. At a charge of +1, with one unpaired electron and 52% of the atoms' spin on one C, it has 1 Se at 1.87 Å and 2 Ge at 1.94 to 1.97 Å, where Se had 2 Ge at 2.36 Å, and lies 1.1 Å off the site, and one Se atom has moved 1.5 Å towards the defect's site. At a charge of +2, it has 1 Se at 1.77 Å and 2 Ge at 2.01 to 2.04 Å, where Se had 2 Ge at 2.36 Å, and lies 1.2 Å off the site, and one Se atom has moved 1.5 Å towards the defect's site.", "At a charge of 0 it can rearrange, but the best such structure that was found misses being stable by 0.27 eV where it comes nearest: it has 1 Se at 1.81 Å and 2 Ge at 1.96 to 2.02 Å, where Se had 2 Ge at 2.36 Å, and lies 0.6 Å off the site, and one Se atom has moved 1.9 Å towards the defect's site.", "The defect's own relaxation in DD-RSH-CAM gained 0.07 eV at +2, 0.07 eV at +1, 0.04 eV at 0, 0.07 eV at −1 and 0.05 eV at −2.", "The following capture's numbers are only for information, and aren't settled, since one of its two states isn't counted as stable. At a charge of +1 the defect can capture an electron from the conduction-band bottom, which frees 1.51 eV. The atoms then rearrange, by 29.0 amu^½ Å in mass-weighted distance, and give 0.39 eV to phonons, so the emission peaks at 1.12 eV. Of that relaxation, 0.07 eV is the correction for the cell's size, mostly for the ions' polarisation beyond it. The motion and its forces are only those within the cell. An atom moves by 1.5 Å or more, even to the nearest copy of the final structure. By the forces that set off that motion, the phonons' mean energy is 36 meV, and so the Huang–Rhys factor is 11. That makes the band 0.28 eV wide at half its height in the cold, and 0.36 eV at 300 K. The two states' parabolas cross 0.79 eV up, which is the classical barrier to capture without light. Any error in DD-RSH-CAM's gap passes into these energies. This capture is at the level (+1/0), 1.34 eV above the valence-band top and 1.51 eV below the conduction-band bottom. That isn't among the levels above, since the state at a charge of 0 misses being stable by 0.27 eV where it comes nearest. In that state, it has 1 Se at 1.81 Å and 2 Ge at 1.96 to 2.02 Å, where Se had 2 Ge at 2.36 Å, and lies 0.6 Å off the site, and one Se atom has moved 1.9 Å towards the defect's site.", "At a charge of +2 and +1 even the tetrahedra far from the defect turn, though they keep their bonds, so the energy there depends more than usual on the cell's size. That near the valence-band top, and at so high a charge, (+2/+1) may not lie in the gap at all, given the error of the correction for the cell's size. The search stops at a charge of −2, though the defect may have room for more electrons. So a level may be missing where the Fermi level is high. Runs beyond it were made, but some didn't settle or moved atoms too far out for this cell."]}, "run_times": ["HSE06 single point, with a search for lower states, in our DFT code, 2 runs (48 atoms): 147 to 320 s each on 8 vCPUs (AMD EPYC).", "HSE06 relaxation, with a search for lower states, in our DFT code, 8 runs (48 atoms): 299 to 2,136 s each on 8 vCPUs (AMD EPYC, Intel Xeon).", "HSE06 band edges of the host in our DFT code, 2 runs (6 atoms): 18 to 33 s each on 16 vCPUs (AMD EPYC, Intel Xeon).", "HSE06 relaxation of the host's own cell in our DFT code (6 atoms): 11 s on 8 vCPUs (AMD EPYC).", "DD-RSH-CAM single point, with a search for lower states, in our DFT code, 2 runs (48 atoms): 207 to 1,596 s each on 8 vCPUs (AMD EPYC, Intel Xeon).", "DD-RSH-CAM relaxation, with a search for lower states, in our DFT code, 8 runs (48 atoms): 614 to 5,781 s each on 8 vCPUs (AMD EPYC, Intel Xeon).", "DD-RSH-CAM band edges of the host in our DFT code, 2 runs (6 atoms): 20 to 39 s each on 16 vCPUs (AMD EPYC, Intel Xeon).", "DD-RSH-CAM relaxation of the host's own cell in our DFT code (6 atoms): 17 s on 8 vCPUs (AMD EPYC).", "HSE06 single point of a reference in our DFT code, 2 runs (3 to 4 atoms): 16 to 19 s each on 8 vCPUs (AMD EPYC).", "r²SCAN+rVV10 single point, with a search for lower states, in our DFT code, 5 runs (48 atoms): 61 to 145 s each on 8 vCPUs (AMD EPYC).", "r²SCAN+rVV10 single point of a reference in our DFT code, 2 runs (3 to 4 atoms): 3 to 10 s each on 8 vCPUs (AMD EPYC, Intel Xeon).", "G₀W₀ of the host in our DFT code (6 atoms): 13 s on 16 vCPUs (AMD EPYC).", "G₀W₀ of a doped supercell in our DFT code, 3 runs (48 atoms): 57 to 94 s each on 16 vCPUs (AMD EPYC)."]}